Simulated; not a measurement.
{"formula": "K4Ge(P2S6)2", "space_group": "C2/c", "property": "relaxed structure and ground state", "method": {"name": "PBE", "program": "dft", "in_general": "The crystal is relaxed with density functional theory in a plane-wave PAW code, using PBE, a GGA functional, with spin. DFT starts from a learned potential's guess (PET-MAD or PET-OMat) where that lies near the starting structure, and from the starting structure too where the guess goes far. A few collinear magnetic orders are tried wherever a moment survives, and the relaxation keeps the starting symmetry unless such an order lowers it. All this is at 0 K, for perfectly ordered crystals, without zero-point energy, spin–orbit coupling, a Hubbard U or long-range dispersion forces."}, "structure": {"cell": {"a": 12.724, "b": 8.159, "c": 23.764, "beta": 101.35}, "sites": [["K", "8f", 0.1043, 0.0797, 0.1785], ["K", "8f", 0.1888, 0.4829, 0.5438], ["Ge", "4e", 0, 0.5383, 0.25], ["P", "8f", 0.1006, 0.2944, 0.8743], ["P", "8f", 0.1447, 0.4338, 0.383], ["S", "8f", 0.0384, 0.3109, 0.4175], ["S", "8f", 0.0571, 0.3234, 0.6799], ["S", "8f", 0.0801, 0.2131, 0.9497], ["S", "8f", 0.138, 0.3767, 0.2921], ["S", "8f", 0.1966, 0.171, 0.832], ["S", "8f", 0.202, 0.0857, 0.5782]], "relaxed_in": "PBE", "starting_structure": "a measured one from the Crystallography Open Database", "before_relaxation": {"space_group": "C2/c", "cell": {"a": 12.169, "b": 7.838, "c": 23.185, "beta": 100.19}, "sites": [["K", "8f", 0.0974, 0.0821, 0.1841], ["K", "8f", 0.1862, 0.4786, 0.5458], ["Ge", "4e", 0, 0.5367, 0.25], ["P", "8f", 0.0955, 0.2906, 0.874], ["P", "8f", 0.1473, 0.4357, 0.3834], ["S", "8f", 0.0406, 0.3019, 0.4192], ["S", "8f", 0.0655, 0.3275, 0.6797], ["S", "8f", 0.0764, 0.2097, 0.9511], ["S", "8f", 0.1413, 0.3722, 0.2922], ["S", "8f", 0.1899, 0.159, 0.8285], ["S", "8f", 0.1951, 0.0711, 0.5783]]}}, "values": {"volume_Å3_per_atom": 28.79, "density_g_per_cm3": 2.03, "formation_energy_eV_per_atom": -0.677, "band_gap_eV": 2.15, "least_direct_gap_eV": 2.19, "magnetic_order": "none"}, "measured": ["Measured at an unlisted temperature: a = 12.169 Å, b = 7.838 Å, c = 23.185 Å and β = 100.19° (Morris et al., Journal of the American Chemical Society, 2012; COD 4119038). The relaxed volume is 11.1% larger. In the measured cell, the relaxed fractional coordinates put every atom within 0.17 Å of its measured place."], "notes_on_the_results": {"notes": ["Relaxed K₄Ge(P₂S₆)₂: space group C2/c, 42 atoms in the primitive cell, 28.79 Å³ per atom, 2.03 g/cm³", "Neighbours: K1 has 6 S at 3.19 to 3.62 Å [3 more S at 4.09 to 4.20 Å]. K2 has 7 S at 3.34 to 3.62 Å [3 more S at 4.10 to 4.17 Å]. Ge has 4 S (2 at 2.25 and 2 at 2.27 Å) [GeS₄ tetrahedron, angles 107 to 120°]. P1 and P2 have 3 S at 1.98 to 2.19 Å and 1 P at 2.29 Å. S1 and S6 have 1 P at 1.99 Å and 3 K at 3.19 to 3.62 Å. S2 has 1 P at 2.17 Å, 1 Ge at 2.25 Å (P–S–Ge 96°) and 1 K at 3.34 Å. S3 and S5 have 1 P at 1.98 to 2.00 Å and 2 K at 3.30 to 3.47 Å. S4 has 1 P at 2.19 Å, 1 Ge at 2.27 Å (P–S–Ge 101°) and 2 K at 3.59 and 3.62 Å. The shortest K–P distance is 3.77 Å.", "Formation energy: −0.677 eV per atom, from bcc K (space group Im-3m), Ge (space group Fd-3m), black P (space group Cmce; measured enthalpies usually start from red P or else from white P, which lies higher) and orthorhombic S₈ (space group Fddd).", "Magnetism: no moments survive from a start with parallel spins.", "Band gap (PBE): 2.15 eV, indirect, from a point near k = (0.46, 0.02, −0.54) to a point near k = (0, 0.17, 0). At their nearest, the two edges' k-points lie 0.27 Å⁻¹ apart. The least direct gap is 2.19 eV, at Γ. Here k is in the reciprocal axes of the conventional cell."]}, "run_times": {"this_calculation": ["The learned potential PET-MAD, first guess at the structure, which DFT may not use (42 atoms): 14 s on 4 vCPUs (AMD EPYC).", "PBE single point, 2 runs (42 atoms): 11 s (12 k-points, spin-polarised) and 14 s (36 k-points) on 16 vCPUs (AMD EPYC).", "PBE relaxation (42 atoms, 12 k-points, 9 steps): 21 s on 16 vCPUs (AMD EPYC).", "PBE single point with band energies, 3 runs (42 atoms, 9 k-points): from 20 s (bands at 41 k-points) to 36 s (bands at 17 k-points) on 16 vCPUs, summing to 77 s.", "Together these used 34 vCPU-minutes."]}}